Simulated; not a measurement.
{"formula": "MnN", "space_group": "P6_3/mmc", "property": "optical response and colour of a metal", "method": {"name": "r²SCAN", "program": "dft", "known_error": "In our tests on 21 metals, its reflectance near 633 nm missed the measured one by 4 percentage points in the median, but by 19 to 28 in copper, TiN and AuAl₂, and in an earlier test by 38 in VN."}, "notes": ["The spectrum is that of independent particles, without local fields or spin–orbit coupling. The free electrons' damping isn't calculated, but taken as 0.1 eV. The transitions between bands are smeared by 0.1 eV, and their lifetimes, which would smooth peaks and dips, are left out.", "A reflectance is a flat surface's at normal incidence, and the colour is that of its mirror reflection in daylight. They and ε are means over polarisations. The film is free-standing and has that mean ε, and the sunlight is AM1.5G. The sphere is far smaller than the wavelength, and a value for a range is a mean over photon energy.", "These are the figures of the magnetic order that is given, and can change much with that order. The plasma energy and colour can be far off if the moments are false. Its magnetic order, with its orbitals, has less symmetry than the structure, and so adds to any difference between polarisations. Domains, or warmth, would average that part out.", "The lowest plasmon is taken as the first energy at which ε₁ rises through zero with an ε₂ under 2, or under 5 if that zero is sharp. The strongest peak of energy loss can lie far higher. Over 8 eV ε₁ often grazes zero, so the plasmon can be many eV wide, and another zero could have counted. Its energy hasn't been tested against measurement.", "The remaining notes are on the crystal's structure and ground state.", "r²SCAN can give a metal moments that are too large, or that the real one lacks, and can choose the wrong order.", "r²SCAN's large moments on Mn made several metals' volumes over 5% too large in our tests."], "caution": "The crystal's structure or ground state is in some doubt; see the notes after the results.", "values": {"unscreened_plasma_energy_of_free_electrons_eV": 3.35, "polarisation_of_plasmon_and_onset": "along c", "lowest_plasmon_eV": 10.82, "interband_onset_eV": null, "reflectance_percent": {"450 nm": 41, "550 nm": 43, "633 nm": 45, "650 nm": 45}, "permittivity_at_633_nm": {"ε1": 2.2, "ε2": 13}, "interband_ε2": {"0.5 eV": 60, "0.75 eV": 35, "1 eV": 24, "1.25 eV": 18, "1.5 eV": 15, "2 eV": 13, "3 eV": 11, "5 eV": 8.1}, "colour_CIELAB": {"L*": 72, "a*": 0, "b*": 3, "C*": 3}, "sunlight_absorbed_by_an_opaque_piece_percent": 49, "daylight_through_a_10_nm_film_percent": 34, "width_of_hyperbolic_range_eV": null, "absorption_of_a_small_sphere_in_water_um2_per_um3": {"400 to 700 nm": 17, "700 to 1350 nm": 7.7}, "mean_interband_ε2_from_800_to_2500_nm": 27}, "structure": {"cell": {"a": 2.899, "c": 5.076}, "sites": [["Mn", "2a", 0, 0, 0], ["N", "2c", "1/3", "2/3", 0.25]], "relaxed_in": "r²SCAN", "starting_structure": "a guess, made by putting other elements into a known structure and scaling its cell"}, "ground_state": {"method": "r²SCAN", "program": "dft", "energy_above_hull_meV_per_atom": 126, "magnetic_order": "antiferromagnetic"}, "notes_on_the_results": {"notes": ["The free electrons' plasma energy is 3.35 eV (2.7 across c and 4.4 along c). The plasmon is given for light polarised along c, where the crystal conducts best. That polarisation's ε₁ first rises through zero at 2.63 eV, but with an ε₂ of 10 that is too damped to count as a plasmon. The lowest zero that is sharp, or has little loss, is the plasmon at 10.82 eV.", "For light polarised along c, the ε₂ of the transitions between bands is already over 1 at 0.3 eV, the lowest energy that is looked at, so no onset is given. A clear window, in which it stays under 1 just above the plasmon, is looked for only where the plasmon lies under 5 eV.", "At 633 nm, by axis, ε is 3.9 + 13i across c and −1.3 + 14i along c. Depending on the polarisation, it reflects 42% across c and 50% along c, a contrast of 8 points.", "The absorption of a small sphere of it in water has no strong, clear peak between 0.5 and 5 eV, but rises to 50 μm² per μm³ by 5 eV. The sphere's plasmon needs ε₁ near −3.5 and a small ε₂.", "From 3.41 eV to 7.62 eV, ε₁ is negative for one polarisation and positive for another, and that is the widest of several such stretches. But to count as hyperbolic it has to be larger in size than ε₂ in both, and no such range is 0.05 eV wide. Within that stretch it comes nearest at 7.24 eV, where ε is 0.85 + 4.9i across c and −1.2 + 5.7i along c.", "The order of its spins splits polarisations that the structure makes alike, so its contrast between polarisations and any hyperbolic range may owe something to that order, and aren't given as values.", "The remaining notes are on the crystal's structure and ground state.", "The crystal lies 126 meV per atom above another structure of this formula, one from the Materials Project in space group Fm-3m.", "A non-collinear magnetic order, of which none was calculated, is likely to be lower.", "In its magnetic order, a distortion shifts atoms by up to 0.05 Å, which is averaged out in the structure that is given."]}, "run_times": {"this_property": ["r²SCAN single point with independent-particle optics (16 atoms, 2,016 k-points, 173 bands, k·p interpolation between the k-points, spin-polarised): 4.5 min on 16 vCPUs (AMD EPYC)."]}}